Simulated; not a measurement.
{"what": "The passage of one Cr atom through hexagonal bilayer SiO₂ with no defect.", "series": ["Metals through hexagonal bilayer SiO₂ with no defect (the metal changes)", "Cr through openings in hexagonal bilayer SiO₂ (the opening changes)", "Cr through sheets with no defect (the sheet changes)"], "method": "Plane-wave PAW DFT in our DFT code, with a smooth cutoff about 540 eV, Gaussian smearing of 0.01 eV, a dipole correction and a search for lower electronic states at each minimum and top. Structures, and every value that names no other method, are from r²SCAN+rVV10 on Γ alone, at its own lattice constant. The values of HSE06+rVV10, rev-vdW-DF2, RPBE are single points at those structures, and not their own minima or saddles. HSE06's rVV10 has our DFT code's own fitted damping. RPBE has no dispersion. The periodic cell is neutral, with one guest, and the sheet free-standing, with no substrate, metal film or field. Energies are static, with no zero-point or thermal terms, and with collinear spin and no spin–orbit coupling.", "search": "The learned potential PET-MAD-S 1.6 proposed the structures: it dropped the atom on up to ten spots of each face (or of one, where they're alike) and put it at 16 random places in the sheet, all within 3.2 Å of the cell's middle, and relaxed 4 ways through, of which 1 had its minima relaxed in DFT. The minima and tops given here were then relaxed in r²SCAN+rVV10, with every atom free and the cell fixed, the tops by a climbing elastic band. The atom was also dropped on any of the usual sites that those lacked in r²SCAN+rVV10 itself. The path is the lowest over all those hops, which may be joined through copies by symmetry. Hops that looked far lower than the highest weren't climbed. No path was tried on which the atom stays behind in place of one of the sheet's, so a lower route may exist.", "lab_check": "The barriers are unchecked, as we found no measured one for a metal's passage through a known opening. Against related measurements, mostly on supported sheets or bulk crystals, r²SCAN+rVV10 missed two of our marks. Taking a top under the free atom's energy plus 0.3 eV as passable, it gave 4 of 5 reported outcomes (3 of them inferred with DFT's help), but not the only one that was blocked, Au at bilayer silica. For K on graphene it gave a binding 46% (0.46 eV) stronger, and a height just over 7% lower, than those on graphite, against marks of 25% and 7%. It met our marks on 6 bond lengths in graphene's holes (1.2% off on average; 4 are EXAFS fits of N-doped carbon powders) and on adatoms' sites and magnetism (5 of 6 right, but not Co's site).", "known_errors": "The search can miss a lower path or minimum. A second one, with other random starts and twice the effort, moved 5 of 58 random cases' barriers by over 0.1 eV: one down by 0.4 eV (53%), and four up by 8 to 14%. Another learned potential led DFT to a barrier over 0.1 eV lower in 2 of 27 (by 4 to 5%), and to such a deeper minimum in 1 of 28 (by 7% of its binding). Cells about twice as large moved 10 barriers by 0.05 eV on average (1.5% of their mean, but 45% of the smallest), and their binding energies by up to 7%, though the cases that depend most on the k-mesh weren't among them. In 4 cases VASP, on the same structures, differed by up to 0.02 eV in the barrier (at most 8%) and up to 0.13 eV in the binding energy (29% of that one).", "definitions": "A minimum counts if the guest has pulled none of the sheet's atoms from its place, or else only where no other was found. A landing is the lowest such one that an atom dropped from that side relaxed into, which can lie within the sheet, or at which the proposed paths stopped at over 2.6 Å from the middle on that side, if the way from there has the same top. A barrier is the path's top over that landing, so it leaves out the energy to get away again afterwards. The binding energy is the free atom's and the empty sheet's, less that of the deepest minimum that counts, which needn't lie on the path. A height is over the sheet's middle plane, as that lies about the atom. The solid metal is antiferromagnetic bcc Cr.", "empty_sheet": {"cell": "Si28O56", "unstrained_lattice_constant_A": 5.262, "faces_are_alike": true, "widest_straight_channel_radius_to_the_nuclei_A": 2.62, "cell_moment_muB": {"r²SCAN+rVV10": 0.0, "HSE06+rVV10": 0.0, "rev-vdW-DF2": 0.0, "RPBE": 0.0}, "highest_filled_and_lowest_empty_level_from_the_upper_vacuum_eV": {"r²SCAN+rVV10": [-8.43, -2.34], "HSE06+rVV10": [-9.31, -2.25]}}, "free_atom_moment_muB": {"r²SCAN+rVV10": 6.0, "HSE06+rVV10": 6.0, "rev-vdW-DF2": 6.0, "RPBE": 6.0}, "energies": {"barrier_from_above_eV": {"r²SCAN+rVV10": 0.63, "HSE06+rVV10": 0.65, "rev-vdW-DF2": 0.62, "RPBE": 1.02}, "binding_energy_eV": {"r²SCAN+rVV10": 0.17, "HSE06+rVV10": 0.12, "rev-vdW-DF2": 0.15, "RPBE": -0.17}, "top_over_the_free_atom_eV": {"r²SCAN+rVV10": 0.46, "HSE06+rVV10": 0.53, "rev-vdW-DF2": 0.46, "RPBE": 1.19}, "deepest_minimum_over_the_solid_metal_eV": {"r²SCAN+rVV10": 3.58}, "top_over_the_solid_metal_eV": {"r²SCAN+rVV10": 4.21}}, "agreement": {"barrier_from_above": "The 4 functionals span 0.40 eV (63% of r²SCAN+rVV10's value), and agree on the sign.", "binding_energy": "The 4 functionals span 0.34 eV (200% of r²SCAN+rVV10's value), and differ in sign.", "top_over_the_free_atom": "The 4 functionals span 0.73 eV (159% of r²SCAN+rVV10's value), and agree on the sign."}, "rates": {"about": "log₁₀ of the passages a second of an atom at the upper landing, by Arrhenius's law with an assumed, and not calculated, attempt frequency of 10¹³ per second. It leaves out getting away on the far side, and the atom's leaving by easier ways.", "at_100_C": {"r²SCAN+rVV10": 4.5, "HSE06+rVV10": 4.2, "rev-vdW-DF2": 4.6, "RPBE": -0.8, "spread_in_decades": 5.4}, "at_400_C": {"r²SCAN+rVV10": 8.3, "HSE06+rVV10": 8.1, "rev-vdW-DF2": 8.4, "RPBE": 5.4, "spread_in_decades": 3.0}}, "landing_from_above": {"height_A": 4.47, "nearest_neighbours_A": {"O": [3.5, 3.5, 3.5, 3.51, 3.52, 3.52], "Si": [4.17, 4.17, 4.17, 4.17, 4.17, 4.17]}, "guest_hirshfeld_moment_muB": 5.76, "guest_bader_charge_e": 0.09, "largest_move_of_a_sheet_atom_A": 0.03, "cell_moment_muB": {"r²SCAN+rVV10": 6.0, "HSE06+rVV10": 6.0, "rev-vdW-DF2": 6.0, "RPBE": 6.0}, "highest_filled_and_lowest_empty_level_from_the_upper_vacuum_eV": {"r²SCAN+rVV10": [-3.84, -2.53], "HSE06+rVV10": [-4.4, -2.45]}}, "top_of_the_path": {"height_A": 2.36, "nearest_neighbours_A": {"O": [2.68, 2.69, 2.69, 2.69, 2.7, 2.7], "Si": [3.14, 3.14, 3.15, 3.15, 3.15, 3.15]}, "guest_hirshfeld_moment_muB": 5.07, "guest_bader_charge_e": 0.38, "largest_move_of_a_sheet_atom_A": 0.06, "cell_moment_muB": {"r²SCAN+rVV10": 6.0, "HSE06+rVV10": 6.0, "rev-vdW-DF2": 6.0, "RPBE": 6.0}, "highest_filled_and_lowest_empty_level_from_the_upper_vacuum_eV": {"r²SCAN+rVV10": [-3.22, -2.36], "HSE06+rVV10": [-3.54, -2.31]}, "energy_of_bending_the_sheet_alone_eV": 0.11}, "path": {"about": "From above to below, in r²SCAN+rVV10. Energies count from the landing from above, and the images' include the smearing's entropy.", "steps": [{"minimum_eV": 0.0, "height_A": 4.47, "nearest_neighbours_A": {"O": [3.5, 3.5, 3.5, 3.51, 3.52, 3.52], "Si": [4.17, 4.17, 4.17, 4.17, 4.17, 4.17]}}, {"hop": "climbed", "top_eV": 0.63, "images_height_A": [4.47, 3.76, 2.99, 2.36, 1.76, 1.22, 0.84, 0.24, -0.0], "images_eV": [0.0, 0.06, 0.36, 0.63, 0.48, 0.35, 0.27, 0.14, 0.13], "images_cell_moment_muB": [6.0, 6.0, 6.0, 6.0, 6.0, 6.0, 6.0, 6.0, 6.0]}, {"minimum_eV": 0.13, "height_A": -0.0, "nearest_neighbours_A": {"O": [3.09, 3.09, 3.09, 3.09, 3.09, 3.09], "Si": [3.45, 3.45, 3.45, 3.45, 3.45, 3.45]}}, {"hop": "climbed", "top_eV": 0.63, "images_height_A": [-0.0, -0.46, -1.11, -1.65, -2.36, -2.93, -3.47, -3.98, -4.47], "images_eV": [0.13, 0.18, 0.33, 0.45, 0.63, 0.39, 0.13, 0.02, 0.0], "images_cell_moment_muB": [6.0, 6.0, 6.0, 6.0, 6.0, 6.0, 6.0, 6.0, 6.0]}, {"minimum_eV": 0.0, "height_A": -4.47, "nearest_neighbours_A": {"O": [3.5, 3.5, 3.5, 3.51, 3.52, 3.52], "Si": [4.17, 4.17, 4.17, 4.17, 4.17, 4.17]}}]}, "structures": {"about": "Cartesian positions in Å, from r²SCAN+rVV10, of the guest and of 24 of the sheet's atoms about its way.", "cell": [[13.155, 4.557, 0.0], [-10.524, 9.114, 0.0], [0.0, 0.0, 18.0]], "empty": ["Si 0.00 3.04 1.61", "O 0.00 3.04 0.00", "Si 0.00 3.04 -1.61", "Si 2.63 1.52 1.61", "O 2.63 1.52 0.00", "Si 2.63 1.52 -1.61", "O 1.32 2.29 2.15", "O 1.31 2.26 -2.15", "O 2.62 0.00 2.15", "O 2.65 0.00 -2.15", "O -1.31 2.27 2.15", "O -1.32 2.29 -2.15", "Si 0.00 -3.04 1.61", "O 0.00 -3.04 0.00", "Si 0.00 -3.04 -1.61", "O -1.31 -2.27 2.15", "O -1.32 -2.29 -2.15", "O -2.64 0.00 2.15", "O -2.62 0.00 -2.15", "Si 2.63 -1.52 1.61", "O 2.63 -1.52 0.00", "Si 2.63 -1.52 -1.61", "O 1.32 -2.29 2.15", "O 1.31 -2.26 -2.15"], "landing_from_above": ["Cr 0.00 -0.01 4.47", "Si 0.00 3.04 1.61", "O 0.00 3.04 0.00", "Si 0.00 3.04 -1.61", "Si 2.63 1.52 1.61", "O 2.63 1.52 0.00", "Si 2.63 1.52 -1.61", "O 1.32 2.29 2.15", "O 1.32 2.29 -2.15", "O 2.62 0.00 2.15", "O 2.62 0.00 -2.15", "O -1.31 2.27 2.15", "O -1.31 2.27 -2.15", "Si 0.00 -3.04 1.61", "O 0.00 -3.04 0.00", "Si 0.00 -3.04 -1.61", "O -1.31 -2.27 2.15", "O -1.31 -2.27 -2.15", "O -2.64 0.00 2.15", "O -2.64 0.00 -2.15", "Si 2.63 -1.52 1.61", "O 2.63 -1.52 0.00", "Si 2.63 -1.52 -1.61", "O 1.32 -2.29 2.15", "O 1.32 -2.29 -2.15"], "top_of_the_path": ["Cr 0.00 0.00 2.36", "Si -0.01 3.06 1.61", "O 0.00 3.06 0.00", "Si 0.00 3.04 -1.61", "Si 2.64 1.53 1.61", "O 2.65 1.53 0.00", "Si 2.63 1.52 -1.61", "O 1.34 2.33 2.17", "O 1.31 2.28 -2.14", "O 2.68 0.00 2.17", "O 2.64 0.00 -2.14", "O -1.34 2.32 2.17", "O -1.32 2.28 -2.14", "Si 0.01 -3.06 1.61", "O 0.00 -3.06 0.00", "Si 0.00 -3.04 -1.61", "O -1.33 -2.32 2.17", "O -1.32 -2.28 -2.14", "O -2.69 0.00 2.17", "O -2.63 0.00 -2.14", "Si 2.65 -1.52 1.61", "O 2.65 -1.53 0.00", "Si 2.63 -1.52 -1.61", "O 1.35 -2.33 2.17", "O 1.32 -2.28 -2.14"]}, "run_times": ["relaxation with r²SCAN+rVV10 in our DFT code (12 atoms): 12 s on 8 vCPUs (AMD EPYC).", "starting structures, relaxed by the learned potential PET-MAD-S 1.6 (84 atoms): 62 s on 4 vCPUs (AMD EPYC).", "r²SCAN+rVV10 relaxations in our DFT code, with searches for lower electronic states, 8 runs (84 to 85 atoms): 29 to 474 s each on 16 vCPUs (AMD EPYC, Intel Xeon).", "a search for resting places and paths, by the learned potential PET-MAD-S 1.6 (85 atoms): 798 s on 8 vCPUs (AMD EPYC).", "r²SCAN+rVV10 climbing elastic band in our DFT code, with a search for lower electronic states at its top, 2 runs (85 atoms): 646 to 719 s each on 16 vCPUs (AMD EPYC, Intel Xeon).", "single points in our DFT code, with searches for lower electronic states, by r²SCAN+rVV10, rev-vdW-DF2, RPBE, 4 runs (1 to 85 atoms): 54 to 175 s each on 16 vCPUs (AMD EPYC).", "HSE06+rVV10 single point in our DFT code, started from r²SCAN+rVV10's, with searches for lower electronic states, 4 runs (1 to 85 atoms): 17 to 33 s each on one H200.", "single points in our DFT code, with searches for lower electronic states, by r²SCAN+rVV10 (84 atoms): 33 s on 16 vCPUs (AMD EPYC).", "r²SCAN+rVV10 relaxation of the solid metal in our DFT code (2 atoms): 28 s on 8 vCPUs (AMD EPYC)."]}